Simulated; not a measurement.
{"property": "adsorption energy", "adsorbate": "BCl3", "adsorbate_name": "boron trichloride", "adsorbate_formula": "BCl3", "surface": "graphite(0001)", "series": ["Adsorption of BCl3 on layered materials, changing the material"], "definition": "The energy of the slab with one adsorbate, less those of the relaxed clean slab and the free adsorbate, so that a negative one means binding. It has no zero-point, thermal or spin–orbit term.", "method": "Plane-wave PAW DFT, with a dipole correction and Gaussian smearing of 0.2 eV, extrapolated to none. r²SCAN+rVV10 relaxed the slabs at a cutoff of 570 eV with a shifted 3×3 mesh. rev-vdW-DF2 and RPBE-D3 are self-consistent single points on those structures, at 510 eV. D3 is the dftd3 library's, with zero damping for RPBE. The free adsorbate is in a box, at Γ with 0.01 eV of smearing. The DFT code's cutoffs are the middle of a smooth edge, and its single points have its search for lower electronic states. The slab's runs have no spin.", "slab": "The slab was cut from the bulk crystal, with 3 sheets. The lowest 2 are held. Its cell has 150 C, and one adsorbate on one side, which is 0.77 per nm².", "search": "The learned potential PET-MAD with D3 and another learned potential proposed poses from 208 starts and 48 further moves. DFT took a few steps in 10 trials, and went on to relax 3. The search was for the whole molecule, and didn't look for its reactions, whose products may lie much lower. Starts were put in contact, so a barrier may lie between the gas and a structure here.", "known_errors": "Against 9 measured energies of hydrocarbons, N₂ and CO on graphite or graphene, r²SCAN+rVV10 passed our check. It missed them by 0.01 eV on average (3% of their mean), and changes between like cases by 0.02 eV (7%). The other methods' errors in the energies were 6% in rev-vdW-DF2 and 6% in RPBE-D3. None of those adsorbates had B or Cl, so this case counts as unchecked. In 76 adsorptions of molecules on silicon and, less often, its oxide and nitride, mostly weak ones, the mean differences from our values corrected to CCSD(T) were 8% (0.05 eV) for r²SCAN+rVV10, 10% for rev-vdW-DF2, 12% for ωB97M-V, 15% for RPBE-D3 and 17% for HSE06-D3. In 70 random cases, two searches that were at least as thorough as this one differed by over 0.05 eV in five (by up to 1.2 eV, or about 50%), and in a sixth only one of them found a minimum with the molecule whole. So a lower structure is missed in a few per cent or more. In 25 cases, 1.3 to 2 times the area moved the energy by 0.02 eV on average (1%), and 0.19 at most. In 27 cases on nine crystalline faces, a slab half as thick again moved it by 0.01 eV on average (1%) and 0.08 at most, but on rutile TiO₂(110) the thickness moved it by up to 0.3 eV (12%).", "adsorption_energy_eV": {"r²SCAN+rVV10": -0.42, "rev-vdW-DF2": -0.4, "RPBE-D3": -0.37}, "agreement": "The 3 functionals agree on the sign. They span 0.05 eV, or 12% of r²SCAN+rVV10's value.", "in_r²SCAN+rVV10": {"geometry": {"about": "A bond here is a distance within 0.4 Å of the sum of two covalent radii, or 0.3 Å with H.", "binding": "No atom of it is within bonding distance of the surface, and it has no ordinary hydrogen bond.", "pair_that_comes_nearest_to_a_bond_ang": {"adsorbate Cl to surface C": 3.52}, "height_of_its_lowest_B_over_the_outermost_C_ang": 3.34, "its_most_changed_bonds_free_and_adsorbed_ang": {"B–Cl": [[1.739, 1.741], [1.739, 1.741], [1.739, 1.741]]}, "largest_move_in_the_slab_but_for_H_ang": {"C": 0.06}, "shortest_distance_to_its_periodic_images_ang": 9.26}, "parts_of_the_energy_eV": {"straining_the_slab": 0.0, "straining_the_adsorbate": 0.0, "joining_the_two_in_those_shapes": -0.42}, "rVV10's_term_within_the_whole_eV": -0.29, "bader_charges_e": {"net_on_the_adsorbate's_atoms": -0.01}, "dipole_of_the_free_adsorbate_debye": 0.0, "work_function_clean_and_covered_eV": [4.29, 4.34], "vibrations": {"about": "Harmonic and unscaled. The slab is fixed. Modes against the surface are rough, and those under 100 cm⁻¹ aren't listed.", "free_per_cm": [956, 953, 471, 455, 254, 254], "adsorbed_per_cm": [943, 943, 468, 439, 253, 253], "change_of_zero_point_energy_on_adsorption_eV": 0.01}, "structure": {"about": "In Å, from the slab's nearest atom, with z along the outward normal.", "cell_ang": [[12.274, 0.0, 0.0], [-6.137, 10.629, 0.0], [0.0, 0.0, 28.0]], "adsorbate": ["B -0.02 -0.04 3.35", "Cl 1.49 -0.91 3.36", "Cl -0.02 1.70 3.37", "Cl -1.53 -0.91 3.36"], "nearest_atoms_of_the_slab": ["C 0.00 0.00 0.00", "C -2.45 -1.42 0.00", "C 2.45 -1.42 0.00", "C 0.00 2.83 0.00", "C 1.23 -2.13 0.00", "C -1.23 -2.13 0.00", "C -1.23 2.13 0.00", "C -2.46 0.00 0.00", "C 1.23 2.13 0.00", "C 2.45 0.00 0.00", "C 0.00 -1.42 0.00", "C -1.23 0.71 0.00", "C 1.23 0.71 0.00"]}}, "orbital_levels_from_the_vacuum_eV": {"about": "An empty level within 1.2 eV of the vacuum is left out.", "r²SCAN+rVV10": {"free_adsorbate": {"highest_filled": -8.0, "lowest_empty": -2.4}}}, "runs_below": "They are those on the slab with its adsorbate, and any that ran out of memory. The references' had like inputs, and are left out with their warnings. The first steps were stopped after six on purpose, which the DFT code can call a failure.", "run_times": ["relaxations with a learned potential, and not DFT (154 atoms): 26 s on one shared H100.", "search for poses with the learned potential PET-MAD-S 1.6.0 and D3 (154 atoms): 1,824 s on 16 vCPUs (Intel Xeon).", "r²SCAN+rVV10 first steps from several poses in the DFT code, 3 runs (154 atoms): 640 to 2,566 s each on 8 vCPUs (AMD EPYC, Intel Xeon).", "r²SCAN+rVV10 relaxation, 4 runs (154 atoms): 1,645 to 6,038 s each on 8 vCPUs (AMD EPYC, Intel Xeon).", "r²SCAN+rVV10 forces at displaced structures, for vibrations, in the DFT code (154 atoms): 4,120 s on 8 vCPUs (Intel Xeon).", "r²SCAN+rVV10 single point (154 atoms): 605 s on 8 vCPUs (Intel Xeon).", "rev-vdW-DF2 and RPBE single points (154 atoms): 428 s on 8 vCPUs (Intel Xeon)."]}